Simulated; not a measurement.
{"formula": "CaLa3Co2O8", "space_group": "Cm", "property": "dielectric response", "method": {"name": "r²SCAN+U (U = 2.3 eV on Co) finite displacements for the vibrations and the Born charges, by forces and Berry phases, and HSE06 perturbation theory for the electronic permittivity, at 0 K, in its magnetic order", "program": "dft", "known_error": "In our tests of this method on magnetic insulators in which HSE06 gave a value, most of them with a U, the electronic permittivity was typically 5% from the measured one (12 crystals, whose mean errors reached 10%), and the static one typically 7% (15, many measured at room temperature, whose mean errors reached 21%)."}, "notes": ["Perturbation theory here doesn't take r²SCAN with spin, so the electronic permittivity is HSE06's, on the same structure.", "The indices and the reflectance, at normal incidence, hold well below the gap and above the vibrations, and the polarisability is by Clausius and Mossotti's relation. A single permittivity is a mean over directions, and the single index and the reflectance follow from the mean electronic permittivity. The principal indices are listed lowest first, and the birefringence is their spread.", "Tensors have x along a and y in the plane of a and b, and a Born tensor is that of the atom at its site's listed position, with a row for each direction of the field. An element's sites are numbered in the structure's order.", "The listed frequencies are harmonic, at Γ and transverse, with each degenerate set given once. Stability away from Γ wasn't calculated.", "The static permittivity is for a cell that keeps its shape, so it leaves out any part from a piezoelectric strain.", "The remaining notes are on the crystal's structure and ground state.", "In our tests on oxides, the gap in r²SCAN with a U missed measured ones by 0.5 eV on average, and was about as often too wide as too narrow.", "r²SCAN+U can choose the wrong magnetic order, or give one to a crystal that really has none.", "With a U, an order of the d orbitals can distort a crystal far more than it really does."], "caution": "Some of these results are doubtful; see the notes after them.", "values": {"static_permittivity": 28.6, "electronic_permittivity": 5.54, "ionic_permittivity": 23.0, "refractive_index": 2.35, "principal_refractive_indices": [2.144, 2.445, 2.456], "birefringence": 0.312, "reflectance_below_the_gap": 0.163, "electronic_polarisability_Å3_per_formula_unit": 26.6, "static_permittivity_tensor": [[21.2, 0, 0.2], [0, 43.6, 0], [0.2, 0, 20.9]], "electronic_permittivity_tensor": [[4.6, 0, 0.05], [0, 5.98, 0], [0.05, 0, 6.03]], "born_charges_e": [{"site": "Ca", "mean": 2.5, "tensor": [[2.68, 0, 0.09], [0, 2.09, 0], [0.04, 0, 2.73]]}, {"site": "La1", "mean": 4.05, "tensor": [[4.56, 0, 0.06], [0, 4.12, 0], [-0.07, 0, 3.48]]}, {"site": "La2", "mean": 4.18, "tensor": [[4.76, 0, -0.18], [0, 4.29, 0], [0.11, 0, 3.49]]}, {"site": "La3", "mean": 4.2, "tensor": [[4.53, 0, 0.18], [0, 3.53, 0], [0.12, 0, 4.55]]}, {"site": "Co1", "mean": 2.15, "tensor": [[1.9, 0, 0.01], [0, 2.12, 0], [0, 0, 2.43]]}, {"site": "Co2", "mean": 2.68, "tensor": [[2.14, 0, -0.04], [0, 2.99, 0], [0.44, 0, 2.92]]}, {"site": "O1", "mean": -2.53, "tensor": [[-3.53, 0, -0.23], [0, -2.3, 0], [-0.21, 0, -1.74]]}, {"site": "O2", "mean": -2.62, "tensor": [[-2.38, 0, 0.09], [0, -2.65, 0], [0.17, 0, -2.83]]}, {"site": "O3", "mean": -2.68, "tensor": [[-3.4, 0, 0.29], [0, -1.91, 0], [0.22, 0, -2.73]]}, {"site": "O4", "mean": -2.63, "tensor": [[-3.24, 0, -0.33], [0, -2.27, 0], [-0.32, 0, -2.37]]}, {"site": "O5", "mean": -2.45, "tensor": [[-2.01, 0.14, -0.13], [-0.22, -2.52, -0.5], [-0.4, -0.69, -2.8]]}, {"site": "O6", "mean": -2.21, "tensor": [[-2.0, 0.2, 0.16], [0.27, -2.48, 0.56], [0.15, 0.37, -2.16]]}], "infrared_active_frequencies_cm-1": [66, 94, 100, 117, 125, 125, 142, 145, 162, 167, 172, 181, 185, 194, 201, 206, 220, 228, 246, 251, 258, 276, 284, 308, 315, 334, 338, 353, 361, 381, 392, 408, 426, 482, 504, 506, 572, 655, 665], "permittivity_that_each_adds": [1.61, 0.08, 3.56, 0.02, 5.94, 0.27, 0.07, 0.25, 0.46, 1.47, 0.07, 0.32, 0.12, 0.01, 0.46, 0.03, 0.0, 0.15, 0.43, 1.66, 3.83, 0.11, 0.01, 0.0, 0.27, 0.07, 0.3, 0.41, 0.08, 0.2, 0.04, 0.13, 0.02, 0.05, 0.11, 0.0, 0.01, 0.23, 0.2], "other_optical_frequencies_cm-1": [], "highest_polar_longitudinal_frequency_cm-1": 711}, "structure": {"cell": {"a": 12.599, "b": 5.347, "c": 5.493, "beta": 90.51}, "sites": [["Ca", "2a", 0, 0, 0], ["La", "2a", 0.2161, 0, 0.4985], ["La", "2a", 0.4979, 0, 0.4685], ["La", "2a", 0.7189, 0, 0.975], ["Co", "2a", 0.3629, 0, 0.9847], ["Co", "2a", 0.8639, 0, 0.4853], ["O", "2a", 0.0363, 0, 0.4276], ["O", "2a", 0.1846, 0, 0.9358], ["O", "2a", 0.5344, 0, 0.029], ["O", "2a", 0.6807, 0, 0.5301], ["O", "4b", 0.3464, 0.2541, 0.2421], ["O", "4b", 0.372, 0.2561, 0.7305]], "relaxed_in": "r²SCAN+U (U = 2.3 eV on Co)", "starting_structure": "a calculated one from the Materials Project"}, "ground_state": {"method": "r²SCAN+U", "program": "dft", "energy_above_hull_meV_per_atom": 11, "magnetic_order": "antiferromagnetic"}, "notes_on_the_results": {"notes": ["Of the 23.0 that the ions add to the mean permittivity, 5.94 comes from the vibration at 125 cm⁻¹ (kinetic energy 48% O, 41% La and 11% Co), 3.83 from that at 258 cm⁻¹ (78% O, 11% Co and 10% La) and 3.56 from that at 100 cm⁻¹ (63% La and 30% O). The lowest vibration that adds 0.1 or more is at 66 cm⁻¹ (41% Ca, 30% O and 28% La), and adds 1.61. The polar vibrations' mean frequency, weighted by what each adds and taken over inverse squares, is 130 cm⁻¹.", "The lowest optical vibration's kinetic energy is 41% Ca, 30% O and 28% La, and the highest one's 86% O and 14% Co.", "Where the gap without exact exchange is narrow or closed, as it is here, HSE06's electronic permittivity can be far off.", "For comparison, the crystal was relaxed again and calculated wholly in PBEsol, with a U of 3.32 eV on Co. Its volume there is 2.3% smaller. Its gap on the k-mesh is then 0.62 eV. That gives a mean electronic permittivity of 9.23 and a static one of 32.8, with the lowest vibration at 65 cm⁻¹. That relaxation, and any run in PBEsol with phonons or Berry phases, count in this record's times, but not in its values.", "The remaining notes are on the crystal's structure and ground state.", "The crystal's relaxation began in space group Amm2 with 14 atoms in the primitive cell, and didn't keep that symmetry."]}, "run_times": {"this_property": ["r²SCAN+U finite-difference Γ-point phonons with their ground state (28 atoms, 100 k-points, spin-polarised): 84 min on 16 vCPUs (Intel Xeon).", "r²SCAN+U single point with Berry-phase polarisation, 53 runs (28 atoms, 147 k-points, spin-polarised): 55 s to 5.9 min each on 16 vCPUs, summing to 2.6 h.", "HSE06 single point (28 atoms, 24 k-points, spin-polarised): 13 min on 16 vCPUs (AMD EPYC).", "HSE06 DFPT permittivity and Born charges with their ground state (28 atoms, 24 k-points, further k-points of its own for the field's response, spin-polarised): 71 min on 32 vCPUs (Intel Xeon).", "PBEsol+U single point, 2 runs (28 atoms, 32 k-points, spin-polarised): 42 to 48 s each on 4 vCPUs (Intel Xeon).", "PBEsol+U single point, 2 runs (28 atoms, spin-polarised): 36 s (128 k-points) and 52 s (100 k-points) on 16 vCPUs.", "PBEsol+U search for the lowest filling of the orbitals (28 atoms, 8 k-points, spin-polarised, light settings): 3.3 min on 4 vCPUs (Intel Xeon).", "PBEsol+U relaxation (28 atoms, 60 k-points, spin-polarised, 7 steps): 85 s on 16 vCPUs (Intel Xeon).", "PBEsol+U single point with band energies, 2 runs (28 atoms, 100 k-points, spin-polarised): 54 s (bands at 39 k-points) and 4.2 min (bands at 126 k-points) on 16 vCPUs (Intel Xeon).", "PBEsol+U DFPT Γ-point phonons, permittivity and Born charges with their ground state (28 atoms, 100 k-points, 864-point k-mesh for the field's response in a reduced basis, spin-polarised): 3.8 h on 32 vCPUs (Intel Xeon).", "Together these used 231 vCPU-hours."]}}